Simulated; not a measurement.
{"formula": "Cs2Zn3SiAs4", "space_group": "C222", "property": "electric field gradients and quadrupole couplings", "method": {"name": "r²SCAN+rVV10", "program": "dft", "known_error": "In our tests on 74 crystals, 83 quadrupole couplings of various elements lay typically 10% from the measured ones, and within 25% four times in five, though small ones can be far off."}, "notes": ["The gradients are for atoms at rest. Vzz is the tensor's principal value of largest size. A coupling is the size of eQVzz/h, for the isotope's tabulated quadrupole moment Q (Stone, IAEA, INDC(NDS)-0833, 2021). A site's number counts its element's sites in the structure's order."], "caution": "The crystal's structure or ground state is in some doubt; see the notes after the results.", "values": {"sites": {"Cs": {"Vzz_1e21_V_per_m2": -6.2, "asymmetry": 0.22, "isotope": "133Cs", "quadrupole_coupling_size_MHz": 0.514, "highest_NQR_line_MHz": 0.11}, "Zn1": {"Vzz_1e21_V_per_m2": -1.09, "asymmetry": 0.12, "isotope": "67Zn", "quadrupole_coupling_size_MHz": 3.22, "highest_NQR_line_MHz": 0.963}, "Zn2": {"Vzz_1e21_V_per_m2": 1.33, "asymmetry": 0.04, "isotope": "67Zn", "quadrupole_coupling_size_MHz": 3.91, "highest_NQR_line_MHz": 1.17}, "Zn3": {"Vzz_1e21_V_per_m2": -1.11, "asymmetry": 0.11, "isotope": "67Zn", "quadrupole_coupling_size_MHz": 3.27, "highest_NQR_line_MHz": 0.979}, "Si": {"Vzz_1e21_V_per_m2": -1.09, "asymmetry": 0.01}, "As": {"Vzz_1e21_V_per_m2": 10.4, "asymmetry": 0.2, "Vzz_axis": "at 16° to its shortest bond (to Si)", "isotope": "75As", "quadrupole_coupling_size_MHz": 78.1, "highest_NQR_line_MHz": 39.3}}}, "structure": {"cell": {"a": 5.771, "b": 15.145, "c": 5.755}, "sites": [["Cs", "4k", 0.25, 0.25, 0.2392], ["Zn", "2a", 0, 0, 0], ["Zn", "2b", 0, 0.5, 0], ["Zn", "2c", 0.5, 0, 0.5], ["Si", "2d", 0, 0, 0.5], ["As", "8l", 0.2347, 0.0977, 0.7337]], "relaxed_in": "r²SCAN+rVV10", "starting_structure": "a calculated one, made by putting other elements into a structure from the Materials Project or the Crystallography Open Database and relaxing it with the learned potential PET-OMat"}, "ground_state": {"method": "r²SCAN+rVV10", "program": "dft", "energy_above_hull_meV_per_atom": 0, "magnetic_order": "none"}, "notes_on_the_results": {"notes": ["By Löwdin's projections, As's p orbital along the axis of Vzz holds 1.18 electrons, and the two across it 1.48 each on average. These counts move charge from anions to cations, so they compare only between sites with like neighbours, and to about 0.03 electron. In our tests such counts followed large changes of a gradient, but not always those of about 10%.", "The remaining notes are on the crystal's structure and ground state.", "In r²SCAN+rVV10, a gap as narrow as this crystal's is often half the real one, or less."]}, "run_times": {"this_property": ["r²SCAN+rVV10 single point with electric field gradients (10 atoms, 160 k-points): 44 s on 4 vCPUs (Intel Xeon).", "r²SCAN+rVV10 single point (10 atoms, 160 k-points): 62 s on 4 vCPUs (Intel Xeon).", "Together these used 7.1 vCPU-minutes."]}}